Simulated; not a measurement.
{"formula": "Gd5Sn3O", "space_group": "P6_3/mcm", "property": "electric field gradients and quadrupole couplings", "method": {"name": "r²SCAN", "program": "dft", "known_error": "In our tests on 74 crystals, none a known magnet or with a U, 83 quadrupole couplings lay typically 10% from the measured ones, but small ones can be far off, and in four salts with nearly degenerate d orbitals Fe's Mössbauer splittings were mostly 1.6 to 3 times too large."}, "notes": ["The gradients are for atoms at rest. Vzz is the tensor's principal value of largest size. A coupling is the size of eQVzz/h, for the isotope's tabulated quadrupole moment Q (Stone, IAEA, INDC(NDS)-0833, 2021). A site's number counts its element's sites in the structure's order.", "Spin–orbit coupling is left out, which can move the gradients at and beside Gd and Sn. In our tests it moved some heavy elements' by next to nothing, and Bi's in Bi₂Se₃ by over half.", "The gradient at Gd1 and Gd2 is less sure than the known error says: in our tests on three metals, Gd's was 0.4 to 1.6 times the measured one.", "The remaining notes are on the crystal's structure and ground state.", "r²SCAN can choose the wrong magnetic order in a metal."], "caution": "Some of these results are doubtful; see the notes after them.", "values": {"sites": {"Gd1": {"Vzz_1e21_V_per_m2": 2.11, "asymmetry": 0.3, "isotope": "155Gd", "quadrupole_coupling_size_MHz": 64.8, "highest_NQR_line_MHz": 32.9}, "Gd2": {"Vzz_1e21_V_per_m2": -7.36, "asymmetry": 0.06, "isotope": "155Gd", "quadrupole_coupling_size_MHz": 226, "highest_NQR_line_MHz": 113}, "Sn": {"Vzz_1e21_V_per_m2": 13.9, "asymmetry": 0.28}, "O": {"Vzz_1e21_V_per_m2": 0.62, "asymmetry": 0.22, "Vzz_axis": "at 59° to its shortest bond (to Gd)", "isotope": "17O", "quadrupole_coupling_size_MHz": 0.384, "highest_NQR_line_MHz": 0.114}}}, "structure": {"cell": {"a": 9.02, "c": 6.412}, "sites": [["Gd", "4d", "1/3", "2/3", 0], ["Gd", "6g", 0.2238, 0, 0.25], ["Sn", "6g", 0.6018, 0, 0.25], ["O", "2b", 0, 0, 0]], "relaxed_in": "r²SCAN", "starting_structure": "a guess, made by putting other elements into a known structure and scaling its cell"}, "ground_state": {"method": "r²SCAN", "program": "dft", "energy_above_hull_meV_per_atom": 47, "magnetic_order": "antiferromagnetic", "kind_of_order_is_decided_in_this_method": false}, "notes_on_the_results": {"notes": ["By Löwdin's projections, O's p orbital along the axis of Vzz holds 1.64 electrons, and the two across it 1.65 each on average. These counts move charge from anions to cations, so they compare only between sites with like neighbours, and to about 0.03 electron. In our tests an imbalance of under 0.2 electron followed the gradient poorly.", "At Gd1, Gd2 and Sn, a coarser mesh of k-points may change the gradient by up to a quarter, or by 0.04 × 10²¹ V/m² where it is small.", "The gradients are those of the magnetic state, whose order, uneven filling of the orbitals or slight distortion can give a site a gradient or an asymmetry that the structure's symmetry forbids. Where it makes a site's atoms differ, the largest is given. Vzz runs from +1.94 to +2.11 at Gd1 and from +10.9 to +13.9 at Sn. An NQR line leaves out the hyperfine field of that order, which would split it.", "The remaining notes are on the crystal's structure and ground state.", "The crystal lies 47 meV per atom above another structure of this formula, one built by analogy with a form of Ce₅Pb₃O, in space group I4/mcm.", "The magnetic order is undecided, since the lowest states are too close to rank with confidence.", "In its magnetic order, a distortion strains the crystal by up to 0.3% and shifts atoms by up to 0.03 Å, which is averaged out in the structure that is given."]}, "run_times": {"this_property": ["r²SCAN single point with electric field gradients, 2 runs (36 atoms, spin-polarised): 4.0 min (60 k-points) and 7.9 min (120 k-points) on 16 vCPUs (AMD EPYC).", "r²SCAN single point (36 atoms, 144 k-points, spin-polarised): 18 min on 16 vCPUs (Intel Xeon).", "Together these used 7.9 vCPU-hours."]}}